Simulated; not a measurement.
{"formula": "Bi2Se3", "space_group": "R-3m", "property": "point defect", "of": {"defect": "Sn on Bi's site"}, "method": {"name": "r²SCAN+rVV10 supercell at one k-point, searched from several starting structures in PBEsol, corrected for its size, and set against HSE06's band edges, with the energies of the states that are stable or nearly so from a larger supercell of 95 atoms", "program": "VASP 6.6.1, with our DFT code for the band edges and the permittivity, and pydefect 0.10.1 for the correction", "known_error": "Twenty donors' levels were 0.15 eV from measured ones on average, but the seven deeper than 0.1 eV were 0.4 off and the worst 1.4; formation energies were 0.5 eV off for Schottky and Frenkel pairs, nearly all in halides, and a like calculation of neutral oxygen vacancies was 0.8 eV off; those tests had no larger supercell."}, "notes": ["Charges from +1 to −1 were calculated, in a supercell of 50 atoms whose images lie 11.0 Å apart. There, at one mean-value k-point, away from Γ, VASP relaxed 13 defect structures with PBEsol, and then, with r²SCAN+rVV10, the best at each charge that the defect held. A relaxation stops, often at its first step in the second functional, once it is predicted to gain under 4 meV more in the first or 8 meV in the second, and that gain is counted. One that runs out of steps may have up to 50 meV left. The size correction (after Kumagai and Oba) uses a static permittivity of 14 to 81 by axis.", "Only the nearest neighbours are listed, so longer bonds may be left out.", "The remaining notes are on the crystal's structure and ground state.", "Without spin–orbit coupling, the gap in r²SCAN+rVV10 of a compound of Pb, Bi or Po can be far wider than the real one, as it is in PbTe and Bi₂Te₃.", "With spin–orbit coupling a gap in r²SCAN+rVV10 is usually too narrow, so it needn't be nearer the real one than the gap without."], "values": {"host_band_gap_eV": 0.82, "stable_charges": [1, -1], "further_charges_may_be_stable": true, "transition_levels": [{"charges": "+1/-1", "above_valence_band_eV": 0.52, "below_conduction_band_eV": 0.3}], "formation_energy_with_fermi_level_at_valence_band_top_eV": {"+1": -0.17, "0": 0.36, "-1": 0.86}, "formation_energy_with_fermi_level_in_mid_gap_eV": 0.24, "growth_for_these_energies": {"favours_the_defect": "most", "chemical_potentials_from_elements_at_0_K_eV": {"Sn": -0.58, "Bi": -0.54}, "in_equilibrium_with": ["solid SnSe₂ from the Materials Project", "solid SnSe from the Materials Project"]}, "capture_of_a_carrier": {"charge_before": -1, "captures": "hole", "zero_phonon_line_eV": 0.5, "relaxation_energy_eV": 0.22, "mean_phonon_energy_meV": 15, "huang_rhys_factor": 15.1, "classical_barrier_to_nonradiative_capture_eV": 0.09, "emission_peak_if_radiative_eV": 0.28, "emission_width_at_300_K_eV": 0.26}}, "structure": {"cell": {"a": 4.144, "c": 29.345}, "sites": [["Bi", "6c", 0, 0, 0.3992], ["Se", "3a", 0, 0, 0], ["Se", "6c", 0, 0, 0.2145]], "relaxed_in": "r²SCAN+rVV10", "starting_structure": "a measured one from the Crystallography Open Database"}, "ground_state": {"method": "r²SCAN+rVV10", "program": "our DFT code", "energy_above_hull_meV_per_atom": 0, "magnetic_order": "none"}, "notes_on_the_results": {"notes": ["Aligned by the mean electrostatic potential, HSE06's valence-band top lies 0.16 eV below r²SCAN+rVV10's, and its conduction-band bottom 0.06 eV above r²SCAN+rVV10's, whose gap is 0.61 eV with the supercell's settings. Spin–orbit coupling is left out, and may narrow that gap by up to about 1 eV. Unless it is said below, a deep level stays put while those edges move, so its depth changes by that edge's shift.", "With r²SCAN+rVV10, VASP also relaxed the states that are stable or nearly so in a larger supercell, of 95 atoms whose images lie 14.3 Å apart, and corrected them likewise. That changed their energies by +0.01 eV at +1, −0.02 eV at 0 and +0.03 eV at −1. The results include those changes, while the structures, the relaxation that follows a capture and any other state's energy are the first cell's. Counting from the valence-band top, the first cell alone gave (+1/−1) at 0.51 eV.", "The level (+1/−1) takes more than one electron at once, but there the charge 0 lies 0.02 eV higher, so near that a negative U isn't shown.", "At a charge of −1, it has 6 Se at 2.87 to 3.13 Å, where Bi had 6 Se at 2.85 to 3.08 Å. At a charge of +1, it has 6 Se at 2.69 to 2.84 Å, where Bi had 6 Se at 2.85 to 3.08 Å.", "At a charge of −1 the defect can capture a hole from the valence-band top, which frees 0.50 eV. The atoms then move, by 2.9 amu^½ Å in mass-weighted distance, and give 0.22 eV to phonons, so the emission peaks at 0.28 eV. Of that relaxation, 0.06 eV is the correction for the cell's size, mostly for the ions' polarisation beyond it. The motion and its forces are only those within the cell. By the forces that set off that motion, the phonons' mean energy is 15 meV, and so the Huang–Rhys factor is 15. That makes the band 0.13 eV wide at half its height in the cold, and 0.26 eV at 300 K. The two states' parabolas cross 0.09 eV up, which is the classical barrier to capture without light. Any error in HSE06's gap passes into these energies. This capture is at the level (0/−1), 0.50 eV above the valence-band top and 0.32 eV below the conduction-band bottom. That isn't among the levels above, since the state at a charge of 0 misses being stable by 0.02 eV where it comes nearest. In that state, with one unpaired electron, it has 6 Se at 2.76 to 3.03 Å, where Bi had 6 Se at 2.85 to 3.08 Å. Stiff modes rule the phonons' mean energy, so the Huang–Rhys factor is a lower bound. In our tests in GaN, this method's emission peaks were 0.15 to 0.9 eV too low.", "With the Fermi level less than 0.17 eV above the valence-band top its energy is below zero, so it would form until it had pushed the Fermi level back."]}, "run_times": {"this_property": ["Our DFT code, r²SCAN single point, 2 runs (5 atoms): 5 s (100 k-points) and 8 s (338 k-points) on 4 vCPUs (AMD EPYC).", "Our DFT code, r²SCAN single point with band energies, 3 runs (5 atoms): from 4 s (121 k-points, bands at 4 k-points) to 13 s (200 k-points, bands at 104 k-points) on 4 vCPUs (AMD EPYC), summing to 25 s.", "Our DFT code, HSE06 single point with band energies (5 atoms, 121 k-points, bands at 4 k-points): 66 s on 16 vCPUs (AMD EPYC).", "Our DFT code, r²SCAN DFPT Γ-point phonons, permittivity and Born charges with their ground state (5 atoms, 338 k-points, further k-points of its own for the field's response): 59 s on 16 vCPUs (AMD EPYC).", "pydefect, finite-size charge corrections, 15 runs: 2 to 4 s each on 4 vCPUs (Intel Xeon), summing to 39 s.", "Its runs, timed or not, include those on the perfect crystal, and any on an element, but not those behind its hull of competing phases."]}}